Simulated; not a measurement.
{"formula": "BaIrSb2", "space_group": "R-3m", "property": "Mössbauer parameters", "of": {"nucleus": "121Sb"}, "method": {"name": "r²SCAN+rVV10", "program": "dft", "known_error": "In our tests its isomer shifts missed 16 measured ones by 0.5 mm/s on average, and its quadrupole couplings missed 83 measured ones of various elements, three of them Sb's, by 10% in the median."}, "notes": ["The parameters are for atoms at rest. Velocities are for the γ ray of 37.13 keV. The coupling is eQVzz, for the ground level's tabulated quadrupole moment Q of −543 mb (Stone, IAEA, INDC(NDS)-0833, 2021).", "The isomer shift is against InSb, from the density at the nucleus by a straight line that is fitted to the measured shifts of 16 sites. In our tests that line put InSb itself at +0.47 mm/s, and not at zero. How well it ranks similar crystals hasn't been tested.", "Spin–orbit coupling is left out, which can move the gradients at and beside Ir and Sb. In our tests it moved some heavy elements' by next to nothing, and Bi's in Bi₂Se₃ by over half."], "caution": "The crystal's structure or ground state is in some doubt; see the notes after the results.", "values": {"sites": {"Sb": {"isomer_shift_mm_per_s": 0.7, "quadrupole_coupling_mm_per_s": -2.64, "Vzz_1e21_V_per_m2": 6.03, "asymmetry": 0, "Vzz_axis": "along c"}}}, "structure": {"cell": {"a": 4.383, "c": 19.425}, "sites": [["Ba", "3a", 0, 0, 0], ["Ir", "3b", 0, 0, 0.5], ["Sb", "6c", 0, 0, 0.2179]], "relaxed_in": "r²SCAN+rVV10", "starting_structure": "a calculated one from the Alexandria database"}, "ground_state": {"method": "r²SCAN+rVV10", "program": "dft", "energy_above_hull_meV_per_atom": 90, "magnetic_order": "none"}, "notes_on_the_results": {"notes": ["By Löwdin's projections, Sb's valence shell holds 1.55 s and 3.39 p electrons, of which the p orbital along the axis of Vzz holds 1.09 electrons, and the two across it 1.15 each on average. These counts move charge from anions to cations, so they compare only between sites with like neighbours, and to about 0.03 electron. In our tests an imbalance of under 0.2 electron followed the gradient poorly. In a few test crystals an s electron was worth about −19 mm/s of shift, and a p electron +1.", "The remaining notes are on the crystal's structure and ground state.", "The crystal lies 90 meV per atom above another structure of this formula, one from OQMD in space group Cmcm."]}, "run_times": {"this_property": ["r²SCAN+rVV10 single point with electric field gradients, 2 runs (4 atoms): 9 s (10,584 k-points) and 12 s (4,000 k-points) on 16 vCPUs.", "r²SCAN+rVV10 single point (4 atoms, 2,048 k-points): 29 s on 4 vCPUs (Intel Xeon).", "Together these used 7.5 vCPU-minutes."]}}